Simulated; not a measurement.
{"formula": "Sc3Se", "space_group": "Cmcm", "property": "orbital make-up of the electronic states", "method": {"name": "r²SCAN, with Löwdin's projections of the states", "program": "our DFT code", "known_error": "In our tests on 61 crystals, our DFT code and VASP agreed within 0.05 eV on a centre and 1 point on a share nine times in ten, but another choice of orbitals often changes a share by 10 to 60% of itself, and typically moves a centre by 0.1 eV, or by 0.3 for an early metal's d and 0.7 for a metal's p."}, "notes": ["Our DFT code projects the states on free atoms' orbitals, made orthogonal by Löwdin's method, and our own script averages over energy, so counts and shares are approximate.", "A shell's centre is the mean energy of the middle 80% of its filled states, over all its element's atoms, and its marks are the means around their 10% and 90% points. Its count includes its share of the bonds, so a formally empty shell has one too.", "Energies are from the Fermi level, and states are counted down to −17 eV. A shell may have gaps between its marks, so its centre is a mean and needn't be a level. Weight in a distant band can pull a mark far out, and the centre too.", "Densities of states are of both spins, and are converged to about 5%, except beside narrow peaks and in dips. Those at the Fermi level are averaged over about 0.1 eV, so beside a steep edge they take in its tail.", "The rest of the states lies in shells that aren't named, such as most elements' outer s, or in no orbital, as between the atoms. Most metals' empty p shells aren't projected on, so their neighbours' counts and shares take in part of that weight.", "The d shell of Sc is wide enough to take in part of the neighbours' states, so its weight in the filled states and at the Fermi level can be too high.", "These states are calculated without spin–orbit coupling, which would split Se 4p.", "The remaining notes are on the crystal's structure and ground state.", "r²SCAN can give a metal moments that are too large, or that the real one lacks, and can choose the wrong order."], "caution": "The crystal's structure or ground state is in some doubt; see the notes after the results.", "values": {"filled_shells": {"Sc 3d": {"electrons_per_atom": 2.0, "centre_eV": -1.24, "lower_mark_eV": -5.3, "upper_mark_eV": -0.2}, "Se 4p": {"electrons_per_atom": 4.6, "centre_eV": -5.23, "lower_mark_eV": -6.2, "upper_mark_eV": -3.5}}, "states_at_the_fermi_level_per_eV_per_atom": 0.68, "mean_states_per_eV_per_atom_in_ranges_from_the_fermi_level": {"−1.5 to 0 eV": 0.9, "−0.3 to 0 eV": 0.68, "0 to 0.3 eV": 0.75, "0 to 1.5 eV": 0.95}, "shares_at_the_fermi_level_percent": {"Sc 3d": 89, "Se 4p": 1, "the rest": 9}, "states_at_the_fermi_level_per_eV_per_atom_of_its_element": {"Sc 3d": 0.81, "Se 4p": 0.031}}, "structure": {"cell": {"a": 3.63, "b": 10.995, "c": 8.538}, "sites": [["Sc", "4c", 0, 0.0649, 0.25], ["Sc", "8f", 0, 0.362, 0.0441], ["Se", "4c", 0, 0.7623, 0.25]], "relaxed_in": "r²SCAN", "starting_structure": "a calculated one from the Alexandria database"}, "ground_state": {"method": "r²SCAN", "program": "our DFT code", "energy_above_hull_meV_per_atom": 25, "magnetic_order": "antiferromagnetic", "kind_of_order_is_decided_in_this_method": false}, "notes_on_the_results": {"notes": ["Within 1.5 eV of the Fermi level the density of states, per eV and atom and averaged over about 0.1 eV, is highest (1.77) at −0.60 eV. It stays above half of that from −1.03 to −0.28 eV. Within 1.5 eV of the Fermi level it is lowest (0.38) at −1.35 eV.", "The remaining notes are on the crystal's structure and ground state.", "The magnetic order is undecided, since the lowest states are too close to rank with confidence."]}, "run_times": {"this_property": ["Our DFT code, r²SCAN single point with density of states (8 atoms, 400 k-points, 2,888-point k-mesh for the density of states, spin-polarised): 1.7 min on 16 vCPUs (AMD EPYC)."]}}